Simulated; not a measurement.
{"formula": "K6CdTe4", "space_group": "P6_3mc", "property": "electric field gradients and quadrupole couplings", "method": {"name": "r²SCAN+rVV10", "program": "dft", "known_error": "In our tests on 74 crystals, 83 quadrupole couplings of various elements lay typically 10% from the measured ones, and within 25% four times in five, though small ones can be far off."}, "notes": ["The gradients are for atoms at rest. Vzz is the tensor's principal value of largest size. A coupling is the size of eQVzz/h, for the isotope's tabulated quadrupole moment Q (Stone, IAEA, INDC(NDS)-0833, 2021). A site's number counts its element's sites in the structure's order.", "Spin–orbit coupling is left out, which can move the gradients at and beside Te. In our tests it moved some heavy elements' by next to nothing, and Bi's in Bi₂Se₃ by over half.", "The remaining notes are on the crystal's structure and ground state.", "The gap in r²SCAN+rVV10 is typically 20 to 30% too narrow, by our tests.", "With spin–orbit coupling a gap in r²SCAN+rVV10 is usually too narrow, so it needn't be nearer the real one than the gap without."], "caution": "The crystal's structure or ground state is in some doubt; see the notes after the results.", "structure": {"cell": {"a": 11.068, "c": 8.156}, "sites": [["K", "6c", 0.1499, 0.8501, 0], ["K", "6c", 0.4788, 0.5212, 0.3098], ["Cd", "2b", "1/3", "2/3", 0.6856], ["Te", "2b", "1/3", "2/3", 0.0381], ["Te", "6c", 0.1906, 0.8094, 0.5815]], "relaxed_in": "r²SCAN+rVV10", "starting_structure": "a calculated one from the Materials Project"}, "values": {"sites": {"K1": {"Vzz_1e21_V_per_m2": -1.41, "asymmetry": 0.76, "Vzz_axis": "at right angles to c", "isotope": "39K", "quadrupole_coupling_size_MHz": 2.06, "highest_NQR_line_MHz": 1.12}, "K2": {"Vzz_1e21_V_per_m2": -0.92, "asymmetry": 0.62, "Vzz_axis": "at 45° to its shortest bond (to Te)", "isotope": "39K", "quadrupole_coupling_size_MHz": 1.34, "highest_NQR_line_MHz": 0.711}, "Cd": {"Vzz_1e21_V_per_m2": 0.44, "asymmetry": 0.0}, "Te1": {"Vzz_1e21_V_per_m2": 16.1, "asymmetry": 0.0}, "Te2": {"Vzz_1e21_V_per_m2": 20.6, "asymmetry": 0.04}}}, "ground_state": {"method": "r²SCAN+rVV10", "program": "dft", "energy_above_hull_meV_per_atom": 0, "magnetic_order": "none"}, "notes_on_the_results": {"notes": ["The remaining notes are on the crystal's structure and ground state.", "The ground state's band edges weren't searched for again with spin–orbit coupling, so its gap with that may be too wide."]}, "run_times": {"this_property": ["r²SCAN+rVV10 single point with electric field gradients (22 atoms, 80 k-points): 34 s on 16 vCPUs (AMD EPYC)."]}}